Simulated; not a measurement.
{"formula": "CaMgBi", "space_group": "I4/mmm", "property": "orbital make-up of the electronic states", "method": {"name": "r²SCAN+rVV10, with Löwdin's projections of the states", "program": "our DFT code", "known_error": "In our tests on 61 crystals, our DFT code and VASP agreed within 0.05 eV on a centre and 1 point on a share nine times in ten, but another choice of orbitals often changes a share by 10 to 60% of itself, and typically moves a centre by 0.1 eV, or by 0.3 for an early metal's d and 0.7 for a metal's p."}, "notes": ["Our DFT code projects the states on free atoms' orbitals, made orthogonal by Löwdin's method, and our own script averages over energy, so counts and shares are approximate.", "A shell's centre is the mean energy of the middle 80% of its filled states, over all its element's atoms, and its marks are the means around their 10% and 90% points. Its count includes its share of the bonds, so a formally empty shell has one too.", "Energies are from the Fermi level, and states are counted down to −17 eV. A shell may have gaps between its marks, so its centre is a mean and needn't be a level. Weight in a distant band can pull a mark far out, and the centre too.", "Densities of states are of both spins, and are converged to about 5%, except beside narrow peaks and in dips. Those at the Fermi level are averaged over about 0.1 eV, so beside a steep edge they take in its tail.", "The rest of the states lies in shells that aren't named, such as most elements' outer s, or in no orbital, as between the atoms. Most metals' empty p shells aren't projected on, so their neighbours' counts and shares take in part of that weight.", "The empty d shell of Ca is projected on for the shares, and not for the counts.", "The d shell of Ca is wide enough to take in part of the neighbours' states, so its weight at the Fermi level can be too high.", "These states are calculated without spin–orbit coupling, which would split Bi 6p."], "values": {"filled_shells": {"Bi 6s": {"electrons_per_atom": 1.8, "centre_eV": -11.2, "lower_mark_eV": -11.6, "upper_mark_eV": -9.2}, "Bi 6p": {"electrons_per_atom": 4.9, "centre_eV": -2.63, "lower_mark_eV": -4.4, "upper_mark_eV": -1.2}}, "states_at_the_fermi_level_per_eV_per_atom": 0.19, "mean_states_per_eV_per_atom_in_ranges_from_the_fermi_level": {"−1.5 to 0 eV": 0.33, "−0.3 to 0 eV": 0.22, "0 to 0.3 eV": 0.16, "0 to 1.5 eV": 0.32}, "shares_at_the_fermi_level_percent": {"Ca 3d": 37, "Bi 6p": 27, "Bi 6s": 2, "the rest": 34}, "states_at_the_fermi_level_per_eV_per_atom_of_its_element": {"Ca 3d": 0.21, "Bi 6s": 0.009, "Bi 6p": 0.15}}, "structure": {"cell": {"a": 4.522, "c": 16.34}, "sites": [["Ca", "4e", 0, 0, 0.1662], ["Mg", "4c", 0, 0.5, 0], ["Bi", "4e", 0, 0, 0.3662]], "relaxed_in": "r²SCAN+rVV10", "starting_structure": "a calculated one from the Alexandria database"}, "ground_state": {"method": "r²SCAN+rVV10", "program": "our DFT code", "energy_above_hull_meV_per_atom": 22, "magnetic_order": "none"}, "notes_on_the_results": {"notes": ["Within 1.5 eV of the Fermi level the density of states, per eV and atom and averaged over about 0.1 eV, is highest (0.72) at −1.40 eV. Within 1.5 eV of the Fermi level it is lowest (0.15) at +0.30 eV."]}, "run_times": {"this_property": ["Our DFT code, r²SCAN+rVV10 single point with density of states, 2 runs (6 atoms, 8×8×8 k-mesh, 15×15×15 k-mesh for the density of states): 13 to 18 s each on 16 vCPUs (AMD EPYC).", "Of these, the runs added for the analysis of the shells (methods run: r²SCAN+rVV10) used 4.8 vCPU-minutes.", "Of these, the runs added for the analysis of the Fermi level (methods run: r²SCAN+rVV10) used 3.5 vCPU-minutes.", "A calculation may also rest on runs that weren't added for it."]}}